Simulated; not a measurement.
{"formula": "V4Rh3Pt", "space_group": "Pmma", "property": "electric field gradients and quadrupole couplings", "method": {"name": "r²SCAN", "program": "dft", "known_error": "These runs use the DFT code's usual PAW data, as the ground state did."}, "notes": ["The gradients are for atoms at rest. Vzz is the tensor's principal value of largest size. A coupling is the size of eQVzz/h, for the isotope's tabulated quadrupole moment Q (Stone, IAEA, INDC(NDS)-0833, 2021). A site's number counts its element's sites in the structure's order.", "Spin–orbit coupling is left out, which can move the gradients at and beside Pt. In our tests it moved some heavy elements' by next to nothing, and Bi's in Bi₂Se₃ by over half.", "We haven't compared a gradient at Pt with measurement, so the known error doesn't cover it.", "The gradients are those of the magnetic state, whose order, uneven filling of the orbitals or slight distortion can give a site a gradient or an asymmetry that the structure's symmetry forbids. Where it makes a site's atoms differ, the largest is given. An NQR line leaves out the hyperfine field of that order, which would split it.", "The remaining notes are on the crystal's structure and ground state.", "r²SCAN can give a metal moments that are too large, or that the real one lacks, and can choose the wrong order."], "caution": "The crystal's structure or ground state is in some doubt; see the notes after the results.", "values": {"sites": {"V1": {"Vzz_1e21_V_per_m2": -1.4, "asymmetry": 0.43, "isotope": "51V", "quadrupole_coupling_size_MHz": 1.76, "highest_NQR_line_MHz": 0.369}, "V2": {"Vzz_1e21_V_per_m2": -0.61, "asymmetry": 0.46, "isotope": "51V", "quadrupole_coupling_size_MHz": 0.77, "highest_NQR_line_MHz": 0.161}, "Rh1": {"Vzz_1e21_V_per_m2": 3.48, "asymmetry": 0.43}, "Rh2": {"Vzz_1e21_V_per_m2": 0.48, "asymmetry": 0.66}, "Rh3": {"Vzz_1e21_V_per_m2": -0.48, "asymmetry": 0.26}, "Pt": {"Vzz_1e21_V_per_m2": 2.95, "asymmetry": 0.31, "Vzz_axis": "at 52° to its shortest bond (to V)"}}}, "structure": {"cell": {"a": 8.704, "b": 5.466, "c": 4.626}, "sites": [["V", "4g", 0, 0.2504, 0], ["V", "4k", 0.25, 0.2442, 0.3544], ["Rh", "2c", 0, 0, 0.5], ["Rh", "2e", 0.25, 0, 0.8655], ["Rh", "2f", 0.25, 0.5, 0.8621], ["Pt", "2d", 0, 0.5, 0.5]], "relaxed_in": "r²SCAN", "starting_structure": "a calculated one from the Alexandria database"}, "ground_state": {"method": "r²SCAN", "program": "dft", "energy_above_hull_meV_per_atom": 38, "magnetic_order": "antiferromagnetic"}, "notes_on_the_results": {"notes": ["By Löwdin's projections in the DFT code, Pt's d orbitals hold 8.87 electrons, and dxy + dx²−y² − (dxz + dyz)/2 − dz² is −0.02, with z along the axis of Vzz. These counts move charge from anions to cations, so they compare only between sites with like neighbours, and to about 0.03 electron. A positive imbalance makes Vzz more positive, but uneven p orbitals, which aren't counted, often outweigh it.", "The gradient at Pt is what is left of large parts that cancel.", "At V1, V2, Rh1, Rh2 and Rh3, a coarser mesh of k-points may change the gradient by up to a quarter, or by 0.04 × 10²¹ V/m² where it is small.", "The remaining notes are on the crystal's structure and ground state.", "In its magnetic order, a distortion shifts atoms by up to 0.02 Å, which is averaged out in the structure that is given."]}, "run_times": {"this_property": ["r²SCAN single point with electric field gradients (32 atoms, 216 k-points, spin-polarised): 4.4 min on 16 vCPUs (Intel Xeon).", "r²SCAN single point with electric field gradients on a coarser k-mesh as a check (32 atoms, 128 k-points, spin-polarised): 5.9 min on 16 vCPUs (Intel Xeon).", "r²SCAN single point (32 atoms, 240 k-points, spin-polarised): 5.4 min on 16 vCPUs (AMD EPYC).", "Together these used 4.2 vCPU-hours."]}}